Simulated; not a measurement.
{"guest": "Al", "face": "RuAl(110)", "about": "Al in place of Ru, from the face inwards. That bears on whether it gathers at the face of a growing film of RuAl, or is buried in it. The face was cut from the crystal with a = 2.99 Å, with Al and Ru outermost. In r²SCAN+rVV10 a thinner clean slab has a lower magnetic state, which isn't used.", "method": "Plane-wave PAW DFT in VASP 6.6.1, with its usual datasets at 450 eV. rev-vdW-DF2 made the structures, from the proposals of the learned potential PET-MAD. RPBE, BEEF-vdW and r²SCAN+rVV10 are single points on those, with all lengths scaled to each one's own lattice. The face is an ideal one, in a small cell with no other defect, and energies are electronic unless they say otherwise. The slab is Al36Ru36, 10.6 Å thick with its lowest 24 atoms held, in a cell of 0.76 nm² by 24.1 Å. Its k-mesh is 3×3 for structures and 4×4 shifted for energies, which are extrapolated from a Gaussian smearing of 0.2 eV, and have a dipole correction. The slab's runs have no spin, and each state was tested for a magnet from one start in rev-vdW-DF2. Against rev-vdW-DF2's, lengths are +1.0% in RPBE, +0.6% in BEEF-vdW, -0.4% in r²SCAN+rVV10. The guest is counted from solid Al, and the atom that it replaces from solid Ru, which needn't be in equilibrium with this compound.", "search": "One Ru atom was replaced in each of 3 of its planes. At each site, PET-MAD relaxed 32 starts up to 1.5 Å off the site, and DFT the lowest one or two that stayed within 2.4 Å of it and left the other atoms on theirs. Any structure in which whole planes of the film had slid was set aside, even if lower, since these values are for the unfaulted film. The guest may be lower between the atoms, on top of the face, or where a neighbour has filled the site, none of which is sought here, and nor is any barrier.", "known_errors": ["Our check against measurements, mostly quoted ones, had only lone atoms in pure metals, with no halogen and only two on a lattice site. It added the interstitials' zero-point energies. For the deepest H's energy against the enthalpy of solution in the bulk, in 14 cases (H), rev-vdW-DF2 was off by a mean 0.11 eV (24% of their mean size), and by 21% in the changes between them, which met our mark. The first figure is 42% in RPBE, 52% in BEEF-vdW and 23% in r²SCAN+rVV10. For the face's state against the deepest, beside the enthalpy of segregation, in 15 cases (C, S, Si and H), rev-vdW-DF2 was off by a mean 0.29 eV (23% of their mean size), and by 56% in the changes between them, which missed our mark. The first figure is 25% in RPBE, 25% in BEEF-vdW and 30% in r²SCAN+rVV10. Those on a lattice site were off by 0.70 eV (50%) and 0.75 eV (79%), against measurements that we had marked beforehand as weak.", "In random samples, the differences between a case's states and tops moved by a mean 0.01 eV (1% of their mean size) and at most 0.10 eV, in 174 cases, with two more k-points each way in rev-vdW-DF2. Lone atoms' formation energies then moved by a mean 0.01 eV (1% of their mean size) and at most 0.14 eV, in 171 cases. The Bader charges' grid wasn't tested.", "Our DFT code, a second code with its own datasets, differed on the energies between states and tops by a mean 0.02 eV (1% of their mean size) and at most 0.14 eV, in 122 cases, and in r²SCAN+rVV10 by a mean 0.02 eV (1% of their mean size) and at most 0.15 eV, in 122 cases. It didn't repeat the formation energies.", "On lattice sites, a larger slab moved those differences in rev-vdW-DF2 by a mean 0.11 eV (13% of their mean size) and at most 0.53 eV, in 18 cases, and the formation energies by a mean 0.09 eV (5% of their mean size) and at most 0.59 eV, in 20 cases.", "Between the atoms, a larger slab moved those differences in rev-vdW-DF2 by a mean 0.08 eV (4% of their mean size) and at most 0.37 eV, in 9 cases, and the formation energies by a mean 0.05 eV (4% of their mean size) and at most 0.20 eV, in 9 cases.", "With three times the starts, on the same potential, 1 of 119 states and 1 of 15 tops were new or over 0.05 eV lower."], "sites": [{"site_under_the_outermost_atoms_Å": 0.0, "the_guest_lies": "in the site", "formation_energy_eV": {"rev-vdW-DF2": -0.99, "RPBE": -0.82, "BEEF-vdW": -0.78, "r²SCAN+rVV10": -1.06, "range": "0.28 eV, 31% of their mean size", "signs": "agree"}, "energy_over_that_at_4.2_Å_eV": {"rev-vdW-DF2": -1.29, "RPBE": -1.09, "BEEF-vdW": -1.07, "r²SCAN+rVV10": -1.25, "range": "0.22 eV, 19% of their mean size", "signs": "agree"}, "in_rev-vdW-DF2": {"move_off_the_site_Å": 0.12, "height_over_the_clean_face's_outermost_atoms_Å": 0.1, "nearest_neighbours_Å": {"Al": [2.69, 2.69, 2.73, 2.73, 2.76, 2.76], "Ru": [2.82, 2.82, 2.99, 2.99]}, "bader_charge_e": 0.48, "largest_move_of_a_film_atom_Å": 0.18, "it_and_its_neighbours_Å": "Al 0.00 0.00 0.10; Al 1.54 2.21 -0.01; Al -1.54 -2.21 -0.01; Al 2.64 -0.70 0.02; Al -2.64 0.70 0.02; Al -0.52 1.46 -2.18; Al 0.52 -1.46 -2.18; Ru 0.96 -2.65 0.02; Ru -0.96 2.65 0.02; Ru -1.95 -0.69 -2.06; Ru 1.96 0.69 -2.05"}}, {"site_under_the_outermost_atoms_Å": 2.1, "the_guest_lies": "in the site", "formation_energy_eV": {"rev-vdW-DF2": -0.36, "RPBE": -0.26, "BEEF-vdW": -0.24, "r²SCAN+rVV10": -0.35, "range": "0.12 eV, 40% of their mean size", "signs": "agree"}, "energy_over_that_at_4.2_Å_eV": {"rev-vdW-DF2": -0.66, "RPBE": -0.53, "BEEF-vdW": -0.53, "r²SCAN+rVV10": -0.54, "range": "0.13 eV, 23% of their mean size", "signs": "agree"}, "in_rev-vdW-DF2": {"move_off_the_site_Å": 0.18, "height_over_the_clean_face's_outermost_atoms_Å": -1.93, "nearest_neighbours_Å": {"Ru": [2.58, 2.58, 2.88, 2.88, 3.07, 3.07], "Al": [2.69, 2.69, 2.72, 2.72, 2.8, 2.8, 2.81, 2.81]}, "bader_charge_e": 1.22, "largest_move_of_a_film_atom_Å": 0.36, "it_and_its_neighbours_Å": "Al 0.00 0.00 -1.93; Ru -1.76 -0.60 -0.14; Ru 1.76 0.60 -0.14; Al -1.53 -2.20 -2.12; Al 1.53 2.21 -2.12; Al -2.61 0.75 -2.12; Al 2.61 -0.75 -2.12; Al -0.55 1.63 0.28; Al 0.55 -1.63 0.28; Al 0.51 -1.45 -4.29; Al -0.51 1.45 -4.29; Ru 0.96 -2.71 -2.09; Ru -0.96 2.71 -2.09; Ru -1.96 -0.69 -4.19; Ru 1.96 0.69 -4.19"}}, {"site_under_the_outermost_atoms_Å": 4.2, "the_guest_lies": "in the site", "formation_energy_eV": {"rev-vdW-DF2": 0.3, "RPBE": 0.27, "BEEF-vdW": 0.29, "r²SCAN+rVV10": 0.19, "range": "0.11 eV, 42% of their mean size", "signs": "agree"}, "in_rev-vdW-DF2": {"move_off_the_site_Å": 0.08, "height_over_the_clean_face's_outermost_atoms_Å": -4.14, "nearest_neighbours_Å": {"Al": [2.69, 2.69, 2.69, 2.69, 2.72, 2.72, 2.75, 2.75], "Ru": [2.81, 2.81, 2.9, 2.9, 2.97, 2.97]}, "bader_charge_e": 0.76, "largest_move_of_a_film_atom_Å": 0.18, "it_and_its_neighbours_Å": "Al 0.00 0.00 -4.14; Al -1.54 -2.21 -4.21; Al 0.53 -1.51 -1.97; Al 1.54 2.21 -4.21; Al -0.53 1.51 -1.97; Al 2.62 -0.75 -4.22; Al -2.62 0.75 -4.22; Al 0.52 -1.46 -6.41; Al -0.52 1.46 -6.41; Ru -1.90 -0.67 -2.19; Ru 1.90 0.67 -2.19; Ru 0.97 -2.73 -4.20; Ru -0.97 2.73 -4.20; Ru -1.95 -0.69 -6.28; Ru 1.95 0.69 -6.28"}}], "run_times": ["rev-vdW-DF2 single points on a crystal at several volumes in VASP, 3 runs (1 to 2 atoms): 364 to 379 s each on 16 vCPUs (AMD EPYC).", "RPBE single points on a crystal at several volumes in VASP, 3 runs (1 to 2 atoms): 19 to 45 s each on 16 vCPUs (AMD EPYC).", "BEEF-vdW single points on a crystal at several volumes in VASP, 3 runs (1 to 2 atoms): 347 to 384 s each on 16 vCPUs (AMD EPYC).", "r²SCAN+rVV10 single points on a crystal at several volumes in VASP, 3 runs (1 to 2 atoms): 96 to 132 s each on 16 vCPUs (AMD EPYC).", "a search with the learned potential PET-MAD, 4 runs (72 atoms): 50 to 85 s each on 16 vCPUs (AMD EPYC).", "rev-vdW-DF2 relaxation of a slab in VASP, with the learned potential PET-MAD choosing the steps, 5 runs (72 atoms): 670 to 992 s each on 16 vCPUs (AMD EPYC, Intel Xeon).", "rev-vdW-DF2 single point on a slab in VASP, with Bader's charges by critic2, 4 runs (72 atoms): 677 to 1,042 s each on 16 vCPUs (AMD EPYC, Intel Xeon).", "RPBE, BEEF-vdW and r²SCAN+rVV10 single points on a slab in VASP, 4 runs (72 atoms): 2,503 to 5,349 s each on 16 vCPUs (AMD EPYC, Intel Xeon).", "rev-vdW-DF2 test for spin in VASP, 4 runs (72 atoms): 1,814 to 9,222 s each on 16 vCPUs (AMD EPYC, Intel Xeon)."]}